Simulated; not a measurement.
{"formula": "K2CrO4", "space_group": "Pnma", "property": "vacancy", "of": {"defect": "K vacancy", "site": ["K", "4c", 0.3363, 0.25, 0.9157], "charge": 0}, "method": {"name": "r²SCAN supercell, relaxed in a fixed cell", "program": "dft", "known_error": "In 25 pure metals the vacancy's energy was 0.3 eV from the measured one on average and up to 1.1 eV off, and five vacancies other than O's in compounds with a gap were 0.2 to 1.1 eV too low; no alloy or metallic compound was checked, and of magnetic compounds only two oxides, whose O vacancies were 0.3 and 0.9 eV too high."}, "notes": ["It is in a supercell of 112 atoms that repeats every 12.9 Å.", "In the compound the chemical potential of K is at most its element's, and wherever it is lower, the vacancy costs less by as much.", "This functional tends to spread holes that may really be localised, with a distortion and a deep level, and no starting structure was made to localise one.", "Only the neutral defect was calculated, though in a crystal with a gap a charged one may cost less.", "An element's sites are numbered in the order in which the structure lists them.", "The remaining notes are on the crystal's structure and ground state.", "In a chromate or an alkali metal's vanadate, the gap in r²SCAN can be too wide, as four were by 15 to 23% in our tests."], "values": {"formation_energy_with_its_atom_put_in_its_element_eV": 5.46, "the_same_with_no_atom_moved_eV": 5.76, "element_as": "bcc K (space group Im-3m)", "change_of_net_moment_muB": 0.9}, "structure": {"cell": {"a": 7.632, "b": 5.857, "c": 10.349}, "sites": [["K", "4c", 0.0125, 0.25, 0.1978], ["K", "4c", 0.3363, 0.25, 0.9157], ["Cr", "4c", 0.2713, 0.25, 0.5782], ["O", "4c", 0.1996, 0.25, 0.4282], ["O", "4c", 0.4856, 0.25, 0.581], ["O", "8d", 0.1962, 0.0214, 0.6513]], "relaxed_in": "r²SCAN", "starting_structure": "a measured one from the Crystallography Open Database"}, "ground_state": {"method": "r²SCAN", "program": "dft", "energy_above_hull_meV_per_atom": 0, "magnetic_order": "none"}, "notes_on_the_results": {"notes": ["Of the sites that DFT relaxed, the cheapest is K2.", "Relaxing moves the nearest atoms: 8 O by 0.05 to 0.18 Å outwards.", "The crystal's gap in r²SCAN is 3.34 eV, and the vacancy leaves 1.0 holes in the valence band or near it. Electrons or holes crowd the band of so small a cell, and an estimate of that, 0.03 eV, has been taken off the energy.", "A learned potential (PET-OMat) gave DFT its first guesses, and found no other low minimum by pushing the atoms around this vacancy. Also relaxed: K1, 0.42 eV higher (its largest move is O's 0.33 Å)."]}, "run_times": {"this_property": ["The learned potential PET-OMat, relaxations of a supercell with a vacancy (111 atoms, 2 defect positions): 5.6 min on 16 vCPUs (Intel Xeon).", "r²SCAN relaxation in a fixed cell, 7 runs (4 k-points): from 8.7 min (111 atoms, 4 steps) to 24 min (111 atoms, spin-polarised, 5 steps) on 16 vCPUs, summing to 1.7 h.", "r²SCAN single point, 9 runs (111 atoms, spin-polarised): from 4.0 min (4 k-points) to 12 min (16 k-points) on 16 vCPUs, summing to 59 min.", "r²SCAN single point, 2 runs (28 atoms): 21 s (16 k-points) and 41 s (64 k-points) on 4 vCPUs (Intel Xeon).", "Together these used 45 vCPU-hours.", "Its runs, timed or not, include those on the perfect crystal, but not any shared ones behind its element's energy."]}}